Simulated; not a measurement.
{"material": "amorphous Hf₀.₉Si₀.₁O₁.₄₅N₀.₃₆ on 4H-SiC", "family": "amorphous insulators on GaN and silicon carbide", "design": {"channel": "4H-SiC", "host": "Hf", "guest": "Si", "share": 0.1, "nitrogen": 0.2}, "what": "one periodic stack of amorphous Hf₀.₉Si₀.₁O₁.₄₅N₀.₃₆ and 4H-SiC(0001), with two interfaces", "formula": "Hf30C120H24N14O57Si123", "method": "Quenched from the melt with the learned potential PET-MAD, and partly relaxed in r²SCAN with the channel's inner planes held. The barriers use this stack's line-up, HSE06 edges for the channel, and dielectric-dependent PBE0 edges for the vibrating glass. The channel is two mirrored halves, whose backs are capped with hydrogen and face each other across a gap.", "check_against_measurements": {"summary": "Barriers for holes were compared with 18 photoemission values from three groups, mostly of simple oxides on GaN. A change of insulator within one group's values was 0.63 eV off, against 1.03 eV for predicting no change, but among the metal oxides alone it was hardly better than predicting no change. Barriers for electrons failed the same check (1.6 eV off, no better than no change), and oxynitrides, the interface's own dipole and the other properties are unchecked.", "properties": {"barrier for holes": {"bar": "missed, with an error in a change of 0.63 eV, where 0.5 was allowed and predicting no change gives 1.03", "least_change_taken_as_resolved": "0.65 eV"}}, "failed": {"barrier for electrons": "an error in a change of 1.63 eV, against a bar of 0.50 and 1.60 for predicting no change"}}, "known_limit": "Against 12 measured cases on GaN and SiC, ten of this method's conduction edges were within about 0.8 eV, as often high as low. MgO's was about 3 eV too low, and that of an oxide of Al and Ti 1.5 eV too high. So a change in the barrier for electrons between insulators was no better than predicting none.", "caveats": ["By our own rule, a cell is partly crystallised if its cations' strongest Bragg peak is over half a perfect crystal's. Glassy ones have 0.15 to 0.4 of it, and some lie between.", "The hybrid's gaps of these glasses can miss those of real films by about 2 eV either way. Silica's is 9.9 eV against a measured 8.9 (Afanas'ev and Stesmans, 2000), and MgO's barriers on GaN are 2.3 eV for holes and 0.1 for electrons, against a measured 1.2 and 2.8 (Supardan and colleagues, 2019)."], "against_photoemission": "This very pair wasn't compared. In the check's HfO₂ on 4H-SiC, the insulator's conduction edge over the channel's valence edge is 0.23 eV above one group's measured value, and the barrier for holes is 0.57 eV above one group's measured value. Nitrogen moves the valence edge, and this design may miss by another amount.", "quench_ps": 13.8, "partly_crystallised": false, "strongest_bragg_peak_of_the_cations": 0.372, "barriers_ev": {"electrons": 0.632, "holes": 1.171}, "r2scan_gap_at_one_k_point_ev": 2.185, "largest_force_left_ev_angstrom": 0.095, "structure_from_learned_potential": {"lattice_angstrom": [[9.228, 5.328, 0.0], [-9.228, 5.328, 0.0], [0.0, 0.0, 43.959]], "sites_fractional": [["Si", 0.9969, 0.499, 0.6238], ["Si", 0.165, 0.8355, 0.6239], ["Si", 0.9986, 0.0024, 0.6232], ["Si", 0.1665, 0.3353, 0.623], ["Si", 0.3295, 0.668, 0.6257], ["Si", 0.3321, 0.1666, 0.6222], ["Si", 0.4987, 0.5034, 0.6242], ["Si", 0.6648, 0.8345, 0.6253], ["Si", 0.4948, 0.998, 0.6209], ["Si", 0.6643, 0.3361, 0.6224], ["Si", 0.831, 0.6664, 0.6244], ["Si", 0.8266, 0.165, 0.6224], ["C", 0.1639, 0.6667, 0.6099], ["C", 0.33, 0.0001, 0.608], ["C", 0.1656, 0.1682, 0.6089], ["C", 0.3326, 0.5032, 0.6097], ["C", 0.4981, 0.8315, 0.6097], ["C", 0.4986, 0.3369, 0.6091], ["C", 0.6653, 0.6688, 0.6103], ["C", 0.8294, 0.9993, 0.6093], ["C", 0.6626, 0.1679, 0.6084], ["C", 0.8323, 0.501, 0.6092], ["C", 0.9975, 0.8338, 0.6101], ["C", 0.9971, 0.3319, 0.6096], ["Si", 0.1664, 0.6666, 0.5667], ["Si", 0.3324, 0.9998, 0.5656], ["Si", 0.1664, 0.167, 0.566], ["Si", 0.3335, 0.501, 0.5665], ["Si", 0.4996, 0.8322, 0.5664], ["Si", 0.4998, 0.3344, 0.5661], ["Si", 0.6663, 0.6673, 0.5667], ["Si", 0.8322, 0.9993, 0.5663], ["Si", 0.6661, 0.1671, 0.5657], ["Si", 0.8335, 0.5005, 0.5662], ["Si", 0.9994, 0.8331, 0.5666], ["Si", 0.9997, 0.3331, 0.5662], ["C", 0.1667, 0.5, 0.5519], ["C", 0.3333, 0.8333, 0.5519], ["C", 0.1667, 1.0, 0.5519], ["C", 0.3333, 0.3333, 0.5519], ["C", 0.5, 0.6667, 0.5519], ["C", 0.5, 0.1667, 0.5519], ["C", 0.6667, 0.5, 0.5519], ["C", 0.8333, 0.8333, 0.5519], ["C", 0.6667, 1.0, 0.5519], ["C", 0.8333, 0.3333, 0.5519], ["C", 0.0, 0.6667, 0.5519], ["C", 0.0, 0.1667, 0.5519], ["Si", 0.1667, 0.5, 0.5089], ["Si", 0.3333, 0.8333, 0.5089], ["Si", 0.1667, 1.0, 0.5089], ["Si", 0.3333, 0.3333, 0.5089], ["Si", 0.5, 0.6667, 0.5089], ["Si", 0.5, 0.1667, 0.5089], ["Si", 0.6667, 0.5, 0.5089], ["Si", 0.8333, 0.8333, 0.5089], ["Si", 0.6667, 1.0, 0.5089], ["Si", 0.8333, 0.3333, 0.5089], ["Si", 0.0, 0.6667, 0.5089], ["Si", 0.0, 0.1667, 0.5089], ["C", 0.1667, 0.6667, 0.4945], ["C", 0.3333, 0.0, 0.4945], ["C", 0.1667, 0.1667, 0.4945], ["C", 0.3333, 0.5, 0.4945], ["C", 0.5, 0.8333, 0.4945], ["C", 0.5, 0.3333, 0.4945], ["C", 0.6667, 0.6667, 0.4945], ["C", 0.8333, 0.0, 0.4945], ["C", 0.6667, 0.1667, 0.4945], ["C", 0.8333, 0.5, 0.4945], ["C", 0.0, 0.8333, 0.4945], ["C", 0.0, 0.3333, 0.4945], ["Si", 0.1667, 0.6667, 0.4516], ["Si", 0.3333, 0.0, 0.4516], ["Si", 0.1667, 0.1667, 0.4516], ["Si", 0.3333, 0.5, 0.4516], ["Si", 0.5, 0.8333, 0.4516], ["Si", 0.5, 0.3333, 0.4516], ["Si", 0.6667, 0.6667, 0.4516], ["Si", 0.8333, 0.0, 0.4516], ["Si", 0.6667, 0.1667, 0.4516], ["Si", 0.8333, 0.5, 0.4516], ["Si", 0.0, 0.8333, 0.4516], ["Si", 0.0, 0.3333, 0.4516], ["C", 1.0, 0.5, 0.4374], ["C", 0.1667, 0.8333, 0.4374], ["C", 0.0, 0.0, 0.4374], ["C", 0.1667, 0.3333, 0.4374], ["C", 0.3333, 0.6667, 0.4374], ["C", 0.3333, 0.1667, 0.4374], ["C", 0.5, 0.5, 0.4374], ["C", 0.6667, 0.8333, 0.4374], ["C", 0.5, 1.0, 0.4374], ["C", 0.6667, 0.3333, 0.4374], ["C", 0.8333, 0.6667, 0.4374], ["C", 0.8333, 0.1667, 0.4374], ["Si", 1.0, 0.5, 0.3943], ["Si", 0.1667, 0.8333, 0.3943], ["Si", 0.0, 0.0, 0.3943], ["Si", 0.1667, 0.3333, 0.3943], ["Si", 0.3333, 0.6667, 0.3943], ["Si", 0.3333, 0.1667, 0.3943], ["Si", 0.5, 0.5, 0.3943], ["Si", 0.6667, 0.8333, 0.3943], ["Si", 0.5, 1.0, 0.3943], ["Si", 0.6667, 0.3333, 0.3943], ["Si", 0.8333, 0.6667, 0.3943], ["Si", 0.8333, 0.1667, 0.3943], ["C", 0.1667, 0.6667, 0.38], ["C", 0.3333, 0.0, 0.38], ["C", 0.1667, 0.1667, 0.38], ["C", 0.3333, 0.5, 0.38], ["C", 0.5, 0.8333, 0.38], ["C", 0.5, 0.3333, 0.38], ["C", 0.6667, 0.6667, 0.38], ["C", 0.8333, 0.0, 0.38], ["C", 0.6667, 0.1667, 0.38], ["C", 0.8333, 0.5, 0.38], ["C", 0.0, 0.8333, 0.38], ["C", 0.0, 0.3333, 0.38], ["H", 0.1667, 0.6667, 0.3556], ["H", 0.3333, 0.0, 0.3556], ["H", 0.1667, 0.1667, 0.3556], ["H", 0.3333, 0.5, 0.3556], ["H", 0.5, 0.8333, 0.3556], ["H", 0.5, 0.3333, 0.3556], ["H", 0.6667, 0.6667, 0.3556], ["H", 0.8333, 0.0, 0.3556], ["H", 0.6667, 0.1667, 0.3556], ["H", 0.8333, 0.5, 0.3556], ["H", 0.0, 0.8333, 0.3556], ["H", 0.0, 0.3333, 0.3556], ["Si", 0.0018, 0.5107, 0.9989], ["Si", 0.1663, 0.8361, 0.9995], ["Si", 0.9953, 0.9991, 0.998], ["Si", 0.1678, 0.3401, 0.9997], ["Si", 0.3336, 0.6673, 0.9997], ["Si", 0.3338, 0.1692, 0.0076], ["Si", 0.4999, 0.503, 0.002], ["Si", 0.6668, 0.8357, 0.9981], ["Si", 0.503, 0.0015, 0.9983], ["Si", 0.6715, 0.3415, 0.9983], ["Si", 0.8342, 0.6706, 0.0005], ["Si", 0.8352, 0.1687, 0.9999], ["C", 0.1694, 0.6719, 0.0143], ["C", 0.3356, 0.0022, 0.0135], ["C", 0.165, 0.1682, 0.0128], ["C", 0.3331, 0.5018, 0.0152], ["C", 0.5004, 0.8356, 0.0136], ["C", 0.5019, 0.3354, 0.0143], ["C", 0.6668, 0.6701, 0.0146], ["C", 0.8327, 0.0014, 0.014], ["C", 0.6673, 0.1705, 0.0125], ["C", 0.8341, 0.5038, 0.0147], ["C", 0.0018, 0.8382, 0.0139], ["C", 0.9999, 0.3384, 0.0137], ["Si", 0.1668, 0.6671, 0.057], ["Si", 0.3339, 0.9994, 0.0577], ["Si", 0.1653, 0.1667, 0.0575], ["Si", 0.333, 0.5009, 0.0576], ["Si", 0.5005, 0.8338, 0.0567], ["Si", 0.5013, 0.3342, 0.0581], ["Si", 0.6669, 0.6681, 0.0573], ["Si", 0.8328, 0.9996, 0.0569], ["Si", 0.6673, 0.1674, 0.0565], ["Si", 0.8338, 0.5003, 0.0572], ["Si", 0.9998, 0.8339, 0.0569], ["Si", 0.9998, 0.3347, 0.0568], ["C", 0.1667, 0.5, 0.0715], ["C", 0.3333, 0.8333, 0.0715], ["C", 0.1667, 1.0, 0.0715], ["C", 0.3333, 0.3333, 0.0715], ["C", 0.5, 0.6667, 0.0715], ["C", 0.5, 0.1667, 0.0715], ["C", 0.6667, 0.5, 0.0715], ["C", 0.8333, 0.8333, 0.0715], ["C", 0.6667, 1.0, 0.0715], ["C", 0.8333, 0.3333, 0.0715], ["C", 0.0, 0.6667, 0.0715], ["C", 0.0, 0.1667, 0.0715], ["Si", 0.1667, 0.5, 0.1146], ["Si", 0.3333, 0.8333, 0.1146], ["Si", 0.1667, 1.0, 0.1146], ["Si", 0.3333, 0.3333, 0.1146], ["Si", 0.5, 0.6667, 0.1146], ["Si", 0.5, 0.1667, 0.1146], ["Si", 0.6667, 0.5, 0.1146], ["Si", 0.8333, 0.8333, 0.1146], ["Si", 0.6667, 1.0, 0.1146], ["Si", 0.8333, 0.3333, 0.1146], ["Si", 0.0, 0.6667, 0.1146], ["Si", 0.0, 0.1667, 0.1146], ["C", 0.1667, 0.6667, 0.1289], ["C", 0.3333, 0.0, 0.1289], ["C", 0.1667, 0.1667, 0.1289], ["C", 0.3333, 0.5, 0.1289], ["C", 0.5, 0.8333, 0.1289], ["C", 0.5, 0.3333, 0.1289], ["C", 0.6667, 0.6667, 0.1289], ["C", 0.8333, 0.0, 0.1289], ["C", 0.6667, 0.1667, 0.1289], ["C", 0.8333, 0.5, 0.1289], ["C", 0.0, 0.8333, 0.1289], ["C", 0.0, 0.3333, 0.1289], ["Si", 0.1667, 0.6667, 0.1718], ["Si", 0.3333, 0.0, 0.1718], ["Si", 0.1667, 0.1667, 0.1718], ["Si", 0.3333, 0.5, 0.1718], ["Si", 0.5, 0.8333, 0.1718], ["Si", 0.5, 0.3333, 0.1718], ["Si", 0.6667, 0.6667, 0.1718], ["Si", 0.8333, 0.0, 0.1718], ["Si", 0.6667, 0.1667, 0.1718], ["Si", 0.8333, 0.5, 0.1718], ["Si", 0.0, 0.8333, 0.1718], ["Si", 0.0, 0.3333, 0.1718], ["C", 1.0, 0.5, 0.186], ["C", 0.1667, 0.8333, 0.186], ["C", 0.0, 0.0, 0.186], ["C", 0.1667, 0.3333, 0.186], ["C", 0.3333, 0.6667, 0.186], ["C", 0.3333, 0.1667, 0.186], ["C", 0.5, 0.5, 0.186], ["C", 0.6667, 0.8333, 0.186], ["C", 0.5, 1.0, 0.186], ["C", 0.6667, 0.3333, 0.186], ["C", 0.8333, 0.6667, 0.186], ["C", 0.8333, 0.1667, 0.186], ["Si", 1.0, 0.5, 0.2291], ["Si", 0.1667, 0.8333, 0.2291], ["Si", 0.0, 0.0, 0.2291], ["Si", 0.1667, 0.3333, 0.2291], ["Si", 0.3333, 0.6667, 0.2291], ["Si", 0.3333, 0.1667, 0.2291], ["Si", 0.5, 0.5, 0.2291], ["Si", 0.6667, 0.8333, 0.2291], ["Si", 0.5, 1.0, 0.2291], ["Si", 0.6667, 0.3333, 0.2291], ["Si", 0.8333, 0.6667, 0.2291], ["Si", 0.8333, 0.1667, 0.2291], ["C", 0.1667, 0.6667, 0.2435], ["C", 0.3333, 0.0, 0.2435], ["C", 0.1667, 0.1667, 0.2435], ["C", 0.3333, 0.5, 0.2435], ["C", 0.5, 0.8333, 0.2435], ["C", 0.5, 0.3333, 0.2435], ["C", 0.6667, 0.6667, 0.2435], ["C", 0.8333, 0.0, 0.2435], ["C", 0.6667, 0.1667, 0.2435], ["C", 0.8333, 0.5, 0.2435], ["C", 0.0, 0.8333, 0.2435], ["C", 0.0, 0.3333, 0.2435], ["H", 0.1667, 0.6667, 0.2678], ["H", 0.3333, 0.0, 0.2678], ["H", 0.1667, 0.1667, 0.2678], ["H", 0.3333, 0.5, 0.2678], ["H", 0.5, 0.8333, 0.2678], ["H", 0.5, 0.3333, 0.2678], ["H", 0.6667, 0.6667, 0.2678], ["H", 0.8333, 0.0, 0.2678], ["H", 0.6667, 0.1667, 0.2678], ["H", 0.8333, 0.5, 0.2678], ["H", 0.0, 0.8333, 0.2678], ["H", 0.0, 0.3333, 0.2678], ["O", 0.3168, 0.2065, 0.8038], ["O", 0.3373, 0.6569, 0.9625], ["O", 0.2196, 0.1916, 0.7234], ["Hf", 0.3188, 0.8411, 0.6899], ["O", 0.3705, 0.8142, 0.9146], ["O", 0.8179, 0.6487, 0.6613], ["O", 0.2089, 0.7453, 0.7729], ["O", 0.1774, 0.8436, 0.9626], ["O", 0.6632, 0.3348, 0.6602], ["O", 0.0509, 0.0392, 0.8461], ["O", 0.8681, 0.2732, 0.862], ["Hf", 0.498, 0.6765, 0.6936], ["O", 0.3097, 0.4108, 0.7662], ["N", 0.3294, 0.6743, 0.6654], ["Hf", 0.5192, 0.4625, 0.7529], ["O", 0.8411, 0.3662, 0.914], ["Hf", 0.556, 0.9723, 0.7486], ["Hf", 0.8306, 0.9921, 0.9324], ["O", 0.3349, 0.1713, 0.6592], ["O", 0.8472, 0.7458, 0.7721], ["O", 0.312, 0.4873, 0.7106], ["O", 0.4814, 0.0441, 0.7818], ["Hf", 0.5119, 0.2133, 0.8061], ["O", 0.9813, 0.0004, 0.9612], ["Hf", 0.8664, 0.0306, 0.6903], ["Hf", 0.6338, 0.1539, 0.6868], ["N", 0.6386, 0.6462, 0.7259], ["O", 0.865, 0.9346, 0.889], ["N", 0.9881, 0.6845, 0.9003], ["Hf", 0.942, 0.1286, 0.8645], ["N", 0.0087, 0.5295, 0.9599], ["O", 0.13, 0.5093, 0.9067], ["Hf", 0.7588, 0.5726, 0.8048], ["O", 0.6841, 0.4233, 0.8858], ["O", 0.1623, 0.3435, 0.963], ["Hf", 0.1059, 0.6603, 0.8143], ["O", 0.152, 0.6119, 0.8551], ["N", 0.0016, 0.1181, 0.7831], ["Hf", 0.0441, 0.7443, 0.7488], ["O", 0.4981, 0.5066, 0.6625], ["Hf", 0.1221, 0.0228, 0.8009], ["O", 0.5345, 0.4148, 0.8338], ["Hf", 0.9606, 0.8237, 0.8636], ["O", 0.4762, 0.1041, 0.9083], ["Si", 0.4955, 0.9781, 0.9245], ["O", 0.8901, 0.5382, 0.8359], ["Hf", 0.9509, 0.4949, 0.8759], ["O", 0.7801, 0.0124, 0.8258], ["O", 0.7058, 0.0489, 0.714], ["Si", 0.7543, 0.7956, 0.7492], ["O", 0.7867, 0.1848, 0.7742], ["O", 0.1557, 0.6892, 0.7154], ["Hf", 0.1543, 0.7017, 0.9314], ["O", 0.8372, 0.6739, 0.9641], ["O", 0.801, 0.1503, 0.6599], ["Hf", 0.2773, 0.5346, 0.872], ["O", 0.5783, 0.1731, 0.8437], ["O", 0.1797, 0.8466, 0.6607], ["N", 0.4398, 0.7731, 0.7277], ["O", 0.4562, 0.0333, 0.7141], ["Hf", 0.324, 0.3044, 0.6883], ["Hf", 0.5895, 0.5465, 0.8724], ["Hf", 0.0067, 0.3491, 0.9387], ["O", 0.8694, 0.9103, 0.7244], ["O", 0.8722, 0.5813, 0.7258], ["O", 0.8448, 0.1669, 0.962], ["O", 0.9949, 0.4856, 0.6612], ["O", 0.5122, 0.3678, 0.7114], ["Hf", 0.6586, 0.215, 0.8848], ["O", 0.6651, 0.8356, 0.664], ["Hf", 0.8423, 0.3842, 0.7539], ["Hf", 0.5055, 0.6461, 0.9389], ["N", 0.7582, 0.7099, 0.843], ["O", 0.9929, 0.0126, 0.6599], ["Hf", 0.3604, 0.4448, 0.8137], ["N", 0.6637, 0.835, 0.9589], ["O", 0.4948, 0.4973, 0.9651], ["O", 0.2561, 0.5683, 0.8007], ["O", 0.4993, 0.9995, 0.9614], ["Hf", 0.1059, 0.2546, 0.7472], ["Hf", 0.1141, 0.4633, 0.6926], ["O", 0.1793, 0.3471, 0.6607], ["O", 0.4883, 0.9943, 0.6582], ["Hf", 0.72, 0.5076, 0.6945], ["Si", 0.8249, 0.0631, 0.7892], ["O", 0.1999, 0.3562, 0.8486], ["O", 0.6782, 0.6343, 0.9138], ["N", 0.0618, 0.4352, 0.7428], ["O", 0.1297, 0.946, 0.7604], ["O", 0.9415, 0.5705, 0.7814], ["N", 0.4637, 0.6344, 0.8458], ["N", 0.6948, 0.8956, 0.7723], ["N", 0.6472, 0.3863, 0.7762], ["Hf", 0.6331, 0.7744, 0.819], ["Hf", 0.2657, 0.6046, 0.7551], ["O", 0.4114, 0.5156, 0.9012], ["O", 0.9824, 0.1915, 0.9083], ["O", 0.0027, 0.2332, 0.7056], ["O", 0.7403, 0.3248, 0.7145], ["O", 0.6609, 0.028, 0.9104], ["Hf", 0.7886, 0.5293, 0.9315], ["N", 0.5678, 0.5997, 0.7906], ["O", 0.6745, 0.3661, 0.9619], ["N", 0.0854, 0.833, 0.8254]]}, "structure_after_r2scan": {"lattice_angstrom": [[9.228, 5.328, 0.0], [-9.228, 5.328, 0.0], [0.0, 0.0, 43.959]], "sites_fractional": [["Si", 0.9979, 0.4964, 0.6241], ["Si", 0.1655, 0.8327, 0.6239], ["Si", 0.9994, 0.9999, 0.6231], ["Si", 0.1671, 0.3326, 0.623], ["Si", 0.3304, 0.6652, 0.6256], ["Si", 0.3325, 0.1639, 0.622], ["Si", 0.4988, 0.5001, 0.624], ["Si", 0.6656, 0.8319, 0.6251], ["Si", 0.4955, 0.9958, 0.6209], ["Si", 0.665, 0.333, 0.6226], ["Si", 0.8312, 0.6633, 0.6246], ["Si", 0.8274, 0.1623, 0.6226], ["C", 0.1643, 0.6644, 0.61], ["C", 0.3306, 0.9977, 0.608], ["C", 0.1661, 0.166, 0.6088], ["C", 0.3328, 0.5004, 0.6096], ["C", 0.4988, 0.8297, 0.6096], ["C", 0.4993, 0.3341, 0.6091], ["C", 0.6658, 0.6662, 0.6102], ["C", 0.8304, 0.9973, 0.6093], ["C", 0.6633, 0.1655, 0.6085], ["C", 0.833, 0.4985, 0.6094], ["C", 0.9979, 0.8313, 0.6102], ["C", 0.9976, 0.3296, 0.6097], ["Si", 0.1664, 0.6661, 0.5668], ["Si", 0.3324, 0.9994, 0.5657], ["Si", 0.1665, 0.1666, 0.566], ["Si", 0.3335, 0.5006, 0.5665], ["Si", 0.4997, 0.8318, 0.5665], ["Si", 0.5, 0.3339, 0.5661], ["Si", 0.6664, 0.6668, 0.5667], ["Si", 0.8323, 0.999, 0.5663], ["Si", 0.6661, 0.1667, 0.5658], ["Si", 0.8336, 0.5, 0.5664], ["Si", 0.9995, 0.8326, 0.5667], ["Si", 0.9997, 0.3326, 0.5664], ["C", 0.1667, 0.5, 0.5519], ["C", 0.3333, 0.8333, 0.5519], ["C", 0.1667, 1.0, 0.5519], ["C", 0.3333, 0.3333, 0.5519], ["C", 0.5, 0.6667, 0.5519], ["C", 0.5, 0.1667, 0.5519], ["C", 0.6667, 0.5, 0.5519], ["C", 0.8333, 0.8333, 0.5519], ["C", 0.6667, 1.0, 0.5519], ["C", 0.8333, 0.3333, 0.5519], ["C", 0.0, 0.6667, 0.5519], ["C", 0.0, 0.1667, 0.5519], ["Si", 0.1667, 0.5, 0.5089], ["Si", 0.3333, 0.8333, 0.5089], ["Si", 0.1667, 1.0, 0.5089], ["Si", 0.3333, 0.3333, 0.5089], ["Si", 0.5, 0.6667, 0.5089], ["Si", 0.5, 0.1667, 0.5089], ["Si", 0.6667, 0.5, 0.5089], ["Si", 0.8333, 0.8333, 0.5089], ["Si", 0.6667, 1.0, 0.5089], ["Si", 0.8333, 0.3333, 0.5089], ["Si", 0.0, 0.6667, 0.5089], ["Si", 0.0, 0.1667, 0.5089], ["C", 0.1667, 0.6667, 0.4945], ["C", 0.3333, 0.0, 0.4945], ["C", 0.1667, 0.1667, 0.4945], ["C", 0.3333, 0.5, 0.4945], ["C", 0.5, 0.8333, 0.4945], ["C", 0.5, 0.3333, 0.4945], ["C", 0.6667, 0.6667, 0.4945], ["C", 0.8333, 0.0, 0.4945], ["C", 0.6667, 0.1667, 0.4945], ["C", 0.8333, 0.5, 0.4945], ["C", 0.0, 0.8333, 0.4945], ["C", 0.0, 0.3333, 0.4945], ["Si", 0.1667, 0.6667, 0.4516], ["Si", 0.3333, 0.0, 0.4516], ["Si", 0.1667, 0.1667, 0.4516], ["Si", 0.3333, 0.5, 0.4516], ["Si", 0.5, 0.8333, 0.4516], ["Si", 0.5, 0.3333, 0.4516], ["Si", 0.6667, 0.6667, 0.4516], ["Si", 0.8333, 0.0, 0.4516], ["Si", 0.6667, 0.1667, 0.4516], ["Si", 0.8333, 0.5, 0.4516], ["Si", 0.0, 0.8333, 0.4516], ["Si", 0.0, 0.3333, 0.4516], ["C", 1.0, 0.5, 0.4374], ["C", 0.1667, 0.8333, 0.4374], ["C", 0.0, 0.0, 0.4374], ["C", 0.1667, 0.3333, 0.4374], ["C", 0.3333, 0.6667, 0.4374], ["C", 0.3333, 0.1667, 0.4374], ["C", 0.5, 0.5, 0.4374], ["C", 0.6667, 0.8333, 0.4374], ["C", 0.5, 1.0, 0.4374], ["C", 0.6667, 0.3333, 0.4374], ["C", 0.8333, 0.6667, 0.4374], ["C", 0.8333, 0.1667, 0.4374], ["Si", 1.0, 0.5, 0.3943], ["Si", 0.1667, 0.8333, 0.3943], ["Si", 0.0, 0.0, 0.3943], ["Si", 0.1667, 0.3333, 0.3943], ["Si", 0.3333, 0.6667, 0.3943], ["Si", 0.3333, 0.1667, 0.3943], ["Si", 0.5, 0.5, 0.3943], ["Si", 0.6667, 0.8333, 0.3943], ["Si", 0.5, 1.0, 0.3943], ["Si", 0.6667, 0.3333, 0.3943], ["Si", 0.8333, 0.6667, 0.3943], ["Si", 0.8333, 0.1667, 0.3943], ["C", 0.1667, 0.6667, 0.38], ["C", 0.3333, 0.0, 0.38], ["C", 0.1667, 0.1667, 0.38], ["C", 0.3333, 0.5, 0.38], ["C", 0.5, 0.8333, 0.38], ["C", 0.5, 0.3333, 0.38], ["C", 0.6667, 0.6667, 0.38], ["C", 0.8333, 0.0, 0.38], ["C", 0.6667, 0.1667, 0.38], ["C", 0.8333, 0.5, 0.38], ["C", 0.0, 0.8333, 0.38], ["C", 0.0, 0.3333, 0.38], ["H", 0.1667, 0.6667, 0.3556], ["H", 0.3333, 0.0, 0.3556], ["H", 0.1667, 0.1667, 0.3556], ["H", 0.3333, 0.5, 0.3556], ["H", 0.5, 0.8333, 0.3556], ["H", 0.5, 0.3333, 0.3556], ["H", 0.6667, 0.6667, 0.3556], ["H", 0.8333, 0.0, 0.3556], ["H", 0.6667, 0.1667, 0.3556], ["H", 0.8333, 0.5, 0.3556], ["H", 0.0, 0.8333, 0.3556], ["H", 0.0, 0.3333, 0.3556], ["Si", 0.0022, 0.5071, 0.9988], ["Si", 0.1675, 0.8335, 0.9993], ["Si", 0.9971, 0.997, 0.9984], ["Si", 0.1691, 0.3372, 0.0], ["Si", 0.3337, 0.6648, 0.0], ["Si", 0.3345, 0.1675, 0.0072], ["Si", 0.5003, 0.5011, 0.0019], ["Si", 0.6671, 0.8325, 0.9978], ["Si", 0.5038, 0.9994, 0.9982], ["Si", 0.6718, 0.3386, 0.9983], ["Si", 0.8351, 0.6678, 0.0004], ["Si", 0.8357, 0.1654, 0.9997], ["C", 0.1695, 0.6692, 0.0143], ["C", 0.3365, 0.0007, 0.0133], ["C", 0.1659, 0.1661, 0.0133], ["C", 0.3338, 0.4998, 0.0154], ["C", 0.5009, 0.8336, 0.0135], ["C", 0.5025, 0.3337, 0.0142], ["C", 0.668, 0.6678, 0.0145], ["C", 0.8333, 0.9989, 0.014], ["C", 0.6682, 0.168, 0.0124], ["C", 0.8348, 0.5013, 0.0147], ["C", 0.0028, 0.8356, 0.0139], ["C", 0.0004, 0.3355, 0.0137], ["Si", 0.1666, 0.6666, 0.057], ["Si", 0.3339, 0.9993, 0.0576], ["Si", 0.1656, 0.1663, 0.0576], ["Si", 0.3331, 0.5005, 0.0576], ["Si", 0.5007, 0.8334, 0.0565], ["Si", 0.5012, 0.3338, 0.058], ["Si", 0.667, 0.6677, 0.057], ["Si", 0.8326, 0.9989, 0.0568], ["Si", 0.6675, 0.167, 0.0563], ["Si", 0.8339, 0.4998, 0.057], ["Si", 1.0, 0.8333, 0.0568], ["Si", 0.9997, 0.3343, 0.0567], ["C", 0.1667, 0.5, 0.0715], ["C", 0.3333, 0.8333, 0.0715], ["C", 0.1667, 1.0, 0.0715], ["C", 0.3333, 0.3333, 0.0715], ["C", 0.5, 0.6667, 0.0715], ["C", 0.5, 0.1667, 0.0715], ["C", 0.6667, 0.5, 0.0715], ["C", 0.8333, 0.8333, 0.0715], ["C", 0.6667, 1.0, 0.0715], ["C", 0.8333, 0.3333, 0.0715], ["C", 0.0, 0.6667, 0.0715], ["C", 0.0, 0.1667, 0.0715], ["Si", 0.1667, 0.5, 0.1146], ["Si", 0.3333, 0.8333, 0.1146], ["Si", 0.1667, 1.0, 0.1146], ["Si", 0.3333, 0.3333, 0.1146], ["Si", 0.5, 0.6667, 0.1146], ["Si", 0.5, 0.1667, 0.1146], ["Si", 0.6667, 0.5, 0.1146], ["Si", 0.8333, 0.8333, 0.1146], ["Si", 0.6667, 1.0, 0.1146], ["Si", 0.8333, 0.3333, 0.1146], ["Si", 0.0, 0.6667, 0.1146], ["Si", 0.0, 0.1667, 0.1146], ["C", 0.1667, 0.6667, 0.1289], ["C", 0.3333, 0.0, 0.1289], ["C", 0.1667, 0.1667, 0.1289], ["C", 0.3333, 0.5, 0.1289], ["C", 0.5, 0.8333, 0.1289], ["C", 0.5, 0.3333, 0.1289], ["C", 0.6667, 0.6667, 0.1289], ["C", 0.8333, 0.0, 0.1289], ["C", 0.6667, 0.1667, 0.1289], ["C", 0.8333, 0.5, 0.1289], ["C", 0.0, 0.8333, 0.1289], ["C", 0.0, 0.3333, 0.1289], ["Si", 0.1667, 0.6667, 0.1718], ["Si", 0.3333, 0.0, 0.1718], ["Si", 0.1667, 0.1667, 0.1718], ["Si", 0.3333, 0.5, 0.1718], ["Si", 0.5, 0.8333, 0.1718], ["Si", 0.5, 0.3333, 0.1718], ["Si", 0.6667, 0.6667, 0.1718], ["Si", 0.8333, 0.0, 0.1718], ["Si", 0.6667, 0.1667, 0.1718], ["Si", 0.8333, 0.5, 0.1718], ["Si", 0.0, 0.8333, 0.1718], ["Si", 0.0, 0.3333, 0.1718], ["C", 1.0, 0.5, 0.186], ["C", 0.1667, 0.8333, 0.186], ["C", 0.0, 0.0, 0.186], ["C", 0.1667, 0.3333, 0.186], ["C", 0.3333, 0.6667, 0.186], ["C", 0.3333, 0.1667, 0.186], ["C", 0.5, 0.5, 0.186], ["C", 0.6667, 0.8333, 0.186], ["C", 0.5, 1.0, 0.186], ["C", 0.6667, 0.3333, 0.186], ["C", 0.8333, 0.6667, 0.186], ["C", 0.8333, 0.1667, 0.186], ["Si", 1.0, 0.5, 0.2291], ["Si", 0.1667, 0.8333, 0.2291], ["Si", 0.0, 0.0, 0.2291], ["Si", 0.1667, 0.3333, 0.2291], ["Si", 0.3333, 0.6667, 0.2291], ["Si", 0.3333, 0.1667, 0.2291], ["Si", 0.5, 0.5, 0.2291], ["Si", 0.6667, 0.8333, 0.2291], ["Si", 0.5, 1.0, 0.2291], ["Si", 0.6667, 0.3333, 0.2291], ["Si", 0.8333, 0.6667, 0.2291], ["Si", 0.8333, 0.1667, 0.2291], ["C", 0.1667, 0.6667, 0.2435], ["C", 0.3333, 0.0, 0.2435], ["C", 0.1667, 0.1667, 0.2435], ["C", 0.3333, 0.5, 0.2435], ["C", 0.5, 0.8333, 0.2435], ["C", 0.5, 0.3333, 0.2435], ["C", 0.6667, 0.6667, 0.2435], ["C", 0.8333, 0.0, 0.2435], ["C", 0.6667, 0.1667, 0.2435], ["C", 0.8333, 0.5, 0.2435], ["C", 0.0, 0.8333, 0.2435], ["C", 0.0, 0.3333, 0.2435], ["H", 0.1667, 0.6667, 0.2678], ["H", 0.3333, 0.0, 0.2678], ["H", 0.1667, 0.1667, 0.2678], ["H", 0.3333, 0.5, 0.2678], ["H", 0.5, 0.8333, 0.2678], ["H", 0.5, 0.3333, 0.2678], ["H", 0.6667, 0.6667, 0.2678], ["H", 0.8333, 0.0, 0.2678], ["H", 0.6667, 0.1667, 0.2678], ["H", 0.8333, 0.5, 0.2678], ["H", 0.0, 0.8333, 0.2678], ["H", 0.0, 0.3333, 0.2678], ["O", 0.3219, 0.1935, 0.8035], ["O", 0.3348, 0.6514, 0.9627], ["O", 0.2246, 0.1856, 0.7231], ["Hf", 0.3204, 0.8357, 0.6894], ["O", 0.3852, 0.803, 0.9151], ["O", 0.8185, 0.6444, 0.6615], ["O", 0.2131, 0.7307, 0.7729], ["O", 0.1813, 0.8371, 0.9624], ["O", 0.665, 0.3293, 0.6604], ["O", 0.0573, 0.0272, 0.8456], ["O", 0.8744, 0.264, 0.8622], ["Hf", 0.503, 0.671, 0.6935], ["O", 0.3118, 0.3979, 0.7666], ["N", 0.3314, 0.6683, 0.6655], ["Hf", 0.5215, 0.4495, 0.753], ["O", 0.8455, 0.3574, 0.9141], ["Hf", 0.5587, 0.9616, 0.7483], ["Hf", 0.8371, 0.9845, 0.9323], ["O", 0.3356, 0.1668, 0.659], ["O", 0.8517, 0.7361, 0.7717], ["O", 0.3168, 0.4821, 0.7108], ["O", 0.4884, 0.0345, 0.7823], ["Hf", 0.5176, 0.2022, 0.8066], ["O", 0.9865, 0.9975, 0.9616], ["Hf", 0.8689, 0.0256, 0.6901], ["Hf", 0.635, 0.1476, 0.687], ["N", 0.6436, 0.6364, 0.7259], ["O", 0.8743, 0.9288, 0.889], ["N", 0.994, 0.6753, 0.9004], ["Hf", 0.956, 0.1257, 0.8641], ["N", 0.0096, 0.5226, 0.9596], ["O", 0.1354, 0.502, 0.9073], ["Hf", 0.766, 0.5649, 0.8044], ["O", 0.6931, 0.4157, 0.8854], ["O", 0.1644, 0.3377, 0.9634], ["Hf", 0.11, 0.6485, 0.8142], ["O", 0.1554, 0.6004, 0.8551], ["N", 0.0072, 0.1054, 0.7833], ["Hf", 0.0503, 0.7322, 0.7485], ["O", 0.497, 0.501, 0.6623], ["Hf", 0.1277, 0.0094, 0.8005], ["O", 0.5313, 0.398, 0.8349], ["Hf", 0.9652, 0.8159, 0.8636], ["O", 0.4787, 0.0906, 0.9072], ["Si", 0.5036, 0.9706, 0.9246], ["O", 0.8954, 0.5276, 0.8355], ["Hf", 0.9548, 0.4864, 0.8758], ["O", 0.7876, 0.0022, 0.8258], ["O", 0.7071, 0.0412, 0.7138], ["Si", 0.7596, 0.7874, 0.7488], ["O", 0.7965, 0.1761, 0.7742], ["O", 0.1599, 0.6799, 0.7145], ["Hf", 0.1623, 0.6931, 0.9321], ["O", 0.8401, 0.6688, 0.9639], ["O", 0.8017, 0.1451, 0.66], ["Hf", 0.2789, 0.5214, 0.8719], ["O", 0.5855, 0.1608, 0.8439], ["O", 0.1809, 0.8409, 0.6608], ["N", 0.4434, 0.7638, 0.7278], ["O", 0.4584, 0.0242, 0.7145], ["Hf", 0.3267, 0.3, 0.688], ["Hf", 0.5932, 0.5351, 0.8727], ["Hf", 0.0092, 0.3403, 0.9386], ["O", 0.8724, 0.9044, 0.724], ["O", 0.8786, 0.5722, 0.7253], ["O", 0.847, 0.1611, 0.962], ["O", 0.9973, 0.4814, 0.6614], ["O", 0.5159, 0.3607, 0.7108], ["Hf", 0.6652, 0.2062, 0.8849], ["O", 0.666, 0.8315, 0.6638], ["Hf", 0.8469, 0.3734, 0.7539], ["Hf", 0.5034, 0.6429, 0.9382], ["N", 0.762, 0.6985, 0.843], ["O", 0.9951, 0.0088, 0.6598], ["Hf", 0.3631, 0.4282, 0.8141], ["N", 0.6647, 0.8292, 0.9585], ["O", 0.4937, 0.4977, 0.9651], ["O", 0.2598, 0.5545, 0.8015], ["O", 0.5023, 0.996, 0.9612], ["Hf", 0.1065, 0.2421, 0.747], ["Hf", 0.1213, 0.4634, 0.6924], ["O", 0.1805, 0.3426, 0.6607], ["O", 0.4887, 0.9901, 0.6582], ["Hf", 0.7254, 0.5023, 0.6946], ["Si", 0.8299, 0.0506, 0.7893], ["O", 0.1987, 0.3397, 0.8494], ["O", 0.6809, 0.6249, 0.9139], ["N", 0.0679, 0.428, 0.7431], ["O", 0.1352, 0.9337, 0.76], ["O", 0.9452, 0.5602, 0.7811], ["N", 0.4657, 0.6187, 0.8457], ["N", 0.6993, 0.8847, 0.7721], ["N", 0.6521, 0.3764, 0.7764], ["Hf", 0.6344, 0.7615, 0.8194], ["Hf", 0.2728, 0.5907, 0.7559], ["O", 0.4148, 0.5068, 0.9011], ["O", 0.9895, 0.1847, 0.9083], ["O", 0.0056, 0.2257, 0.7058], ["O", 0.7423, 0.3159, 0.715], ["O", 0.6685, 0.0215, 0.9106], ["Hf", 0.7941, 0.524, 0.9318], ["N", 0.5707, 0.5864, 0.7908], ["O", 0.6755, 0.3605, 0.9618], ["N", 0.0883, 0.8199, 0.8252]]}, "definitions": "The barrier for holes is the channel's valence edge less the insulator's, and that for electrons is the insulator's conduction edge less the channel's. By our own rule, the glass's valence edge passes over one filled level for every 20 anions, which in oxides usually puts it 0.2 to 0.7 eV under the highest, and with nitrogen can put it further. Its conduction edge passes over up to as many empty levels that are spread over fewer than ten atoms.", "run_times": ["r²SCAN and HSE06 on the channel's crystal (8 atoms): 8 s on 16 vCPUs (Intel Xeon).", "melt, quench and vibrations of the glass with PET-MAD, 6 runs (107 atoms): 871 to 2,624 s each on 4 vCPUs (AMD EPYC, Intel Xeon).", "r²SCAN relaxation of the glass in the DFT code, 6 runs (107 atoms): 244 to 1,054 s each on 16 vCPUs (AMD EPYC, Intel Xeon).", "levels of the glass in the DFT code, once with HSE06 and twice with dielectric-dependent PBE0, 6 runs (107 atoms): 476 to 722 s each on 16 vCPUs (AMD EPYC, Intel Xeon).", "melt and quench of the insulator on the channel with PET-MAD, 10 runs (272 atoms): 1,197 to 1,606 s each on 16 vCPUs (AMD EPYC).", "r²SCAN relaxation of the stack in the DFT code, 10 runs (368 atoms): 251 to 639 s each on 16 vCPUs (Intel Xeon)."]}